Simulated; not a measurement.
{"material": "amorphous SiO₂/largely crystalline HfO₂ with an oxide layer of 75% In and 25% Ca", "family": "dipole layers between amorphous silica and largely crystalline hafnia", "design": {"dopant": "Ca", "codopant": "In", "share": 75}, "added_cations_1e14_per_cm2": {"Ca": 1.81, "In": 5.44}, "method": "Learned potentials made this structure. NEP89 quenched the two films, and PET-MAD relaxed them, and then, with every mass set to 25 u, melted the middle of the stack at 5000 K, held it at 3200 K for 4.5 ps, cooled it to 1400 K in 9 ps and then to 100 K, and relaxed it. r²SCAN at 500 eV (PAW, Γ point, dipole correction) then relaxed it for up to 12 steps, towards 0.12 eV/Å. Atoms tagged 0 stayed where the potentials put them, and those tagged 2 moved as one body. The undoped stacks' and crystalline oxides' values were calculated beforehand in the DFT code, with the same PAW files. A threshold shift is the vacuum step of a blank, which is the same stack with a layer of HfO₂, less this stack's.", "check_against_measurements": "This method missed its check: for six elements, differences between mean shifts were 0.32 V off, where 0.25 was allowed and predicting no change gives 0.44. That supports a large change's direction, and not its size. The other quantities are unchecked. No measured shift was compared for Ca. No measured shift was compared for In.", "limits": "There is no silicon channel, gate metal or fixed charge, and the layer was put at the interface by hand. The potentials have no explicit long-range electrostatics. PET-MAD's energies favour large dipoles more than r²SCAN's do, so it probably exaggerates differences between layers. The slab's free faces can set its gap. The melt's height is fixed by an assumed volume for each oxide, which the added thickness mostly repeats.", "note": "This is one small glass. Its step scatters from glass to glass by 0.6 to 1.2 V, depending on the layer, so only the mean of many is a prediction. A state's shares are as the DFT code divides it among the atoms, and another division would give other shares.", "zero_of_the_shifts": "The blank only adds HfO₂ to HfO₂, which should shift nothing, yet its vacuum step lies 0.26 ± 0.05 V from that of the stack with no layer, for an unknown cause. So the zero of these shifts is unsure by about that much, and those from the blank were mostly more negative than the measured ones.", "threshold_shift_of_all_cells_V": {"mean": -0.485, "standard_error": 0.079, "cells": 127, "mean_from_the_stack_with_no_layer": -0.219}, "r2SCAN": {"vacuum_step_hafnia_less_silica_eV": -1.454, "slab_gap_eV": 3.18, "highest_filled_state_shares": {"O": 0.94, "Si": 0.04, "Hf": 0.0, "Ca": 0.02, "In": 0.0}, "lowest_empty_state_shares": {"O": 0.58, "Si": 0.03, "Hf": 0.11, "Ca": 0.02, "In": 0.26}, "threshold_shift_V": -0.165, "largest_force_left_eV_per_angstrom": 1.087, "dopants": {"Ca": {"effective_coordination_number": 4.54, "oxygen_bond_angstrom": 2.266, "share_of_its_oxygens_on_Si": 0.45, "share_of_its_oxygens_on_Hf": 0.55}, "In": {"effective_coordination_number": 4.93, "oxygen_bond_angstrom": 2.126, "share_of_its_oxygens_on_Si": 0.38, "share_of_its_oxygens_on_Hf": 0.69}}, "Si_O_Si_bridges": 42, "oxygens_on_one_Si": 12, "O_O_bonds": 0}, "structure_from_the_learned_potentials": {"cell_angstrom": [10.5, 10.5, 29.0], "elements": "O O O O O O Si Si O Si Si O Si Si O O O Si O O O O O Si O Si O O O O O O Si O O Si Si Si O Si O O O O Si O O O Si O O Si Si Si O Si O O O Si O Si O O O Si O O O Si O O O Hf O Hf O O Hf O O O O O Hf Hf O O O O O O Hf O Hf O O O O Hf O O O O O O Hf Hf Hf Hf O O Hf O O O Hf Hf O O O Hf O O O Hf Hf Hf O Hf O O O Hf Hf O O Hf O O O O O Hf Ca O O In In In O In O O In O O In O O O Ca O", "tags": "0100101101011100000011111000011001011101100101010000111000100011111111112112211222121222121121121111222111121211222221222121222221211211121121111111111111111111111", "positions_angstrom": [[6.141, 8.973, 7.412], [0.346, 3.056, 12.307], [9.391, 1.949, 9.172], [10.166, 5.298, 6.366], [0.757, 7.769, 10.046], [6.963, 2.756, 8.525], [8.317, 3.216, 9.353], [0.344, 9.541, 14.789], [1.742, 6.793, 5.594], [4.739, 8.526, 10.354], [8.683, 5.002, 6.972], [9.016, 0.446, 11.244], [10.107, 3.094, 13.767], [3.348, 10.187, 14.369], [5.403, 3.307, 6.567], [3.148, 7.397, 7.771], [1.824, 9.548, 8.095], [3.17, 6.574, 6.366], [3.683, 3.306, 8.544], [4.172, 9.455, 9.161], [6.364, 8.63, 10.444], [8.877, 1.993, 13.523], [8.752, 7.558, 11.085], [3.589, 3.358, 10.189], [4.331, 6.995, 10.073], [0.199, 6.823, 6.116], [8.494, 9.266, 6.688], [4.538, 7.1, 5.638], [6.724, 8.22, 5.117], [4.105, 2.081, 11.076], [1.685, 5.18, 12.896], [7.877, 6.436, 6.751], [0.592, 8.653, 8.682], [2.083, 3.84, 10.522], [10.077, 9.801, 9.165], [9.05, 0.435, 9.632], [10.344, 7.078, 11.216], [4.909, 7.836, 13.149], [7.638, 0.006, 8.926], [7.179, 7.533, 11.318], [4.61, 8.992, 14.39], [3.407, 5.007, 6.618], [8.854, 4.558, 8.546], [10.493, 5.452, 11.008], [5.357, 8.448, 6.055], [9.322, 4.533, 13.849], [4.016, 9.436, 6.397], [0.253, 0.005, 16.077], [8.147, 7.855, 5.906], [7.968, 3.675, 6.287], [6.979, 1.038, 6.579], [7.304, 10.127, 7.4], [4.111, 2.037, 12.73], [5.286, 5.713, 10.012], [7.537, 10.253, 13.17], [4.506, 4.257, 7.533], [0.11, 7.644, 7.518], [5.345, 5.358, 8.447], [6.545, 7.718, 12.871], [3.329, 9.028, 7.846], [9.567, 7.525, 5.138], [6.842, 2.643, 6.915], [7.944, 3.436, 10.862], [10.207, 10.247, 13.49], [4.218, 8.63, 11.91], [8.918, 0.48, 12.835], [4.616, 4.484, 10.798], [10.041, 8.169, 15.256], [6.652, 6.052, 10.836], [1.035, 4.36, 11.634], [0.232, 7.502, 12.704], [3.633, 0.502, 13.017], [10.36, 3.715, 23.881], [8.733, 7.162, 16.53], [8.407, 0.293, 18.183], [10.358, 10.405, 22.356], [5.108, 9.287, 22.069], [5.134, 5.122, 18.348], [5.037, 6.69, 19.701], [5.107, 6.565, 21.869], [5.109, 4.035, 22.059], [6.856, 3.716, 23.879], [3.4, 2.744, 20.033], [8.608, 9.29, 22.063], [5.079, 1.396, 19.714], [6.858, 5.154, 22.35], [10.36, 6.521, 23.821], [10.356, 1.272, 23.833], [6.929, 5.461, 20.22], [1.607, 9.285, 22.064], [8.246, 5.794, 18.013], [3.359, 5.343, 20.195], [1.607, 7.813, 23.453], [3.321, 0.219, 20.285], [3.404, 4.051, 18.489], [8.609, 4.04, 22.067], [6.288, 0.732, 16.171], [10.386, 7.978, 20.12], [4.613, 2.411, 17.897], [6.925, 9.479, 18.176], [5.116, 1.314, 21.872], [8.608, 6.567, 21.867], [3.355, 8.961, 23.883], [6.865, 0.187, 20.223], [1.973, 9.33, 14.486], [1.992, 0.404, 18.133], [3.258, 4.861, 14.173], [1.608, 2.566, 23.458], [5.256, 2.412, 15.946], [5.107, 7.814, 23.456], [10.325, 5.429, 19.988], [6.675, 2.676, 19.686], [10.36, 5.152, 22.35], [3.358, 6.518, 23.825], [1.612, 6.562, 21.867], [10.356, 8.962, 23.88], [3.358, 10.399, 22.355], [8.65, 6.884, 19.795], [6.857, 6.522, 23.824], [6.858, 8.963, 23.882], [8.609, 1.32, 21.872], [1.782, 1.531, 19.775], [1.61, 4.033, 22.063], [6.746, 7.947, 19.511], [3.359, 3.712, 23.88], [3.359, 5.151, 22.35], [8.607, 7.817, 23.452], [5.11, 2.568, 23.454], [3.36, 1.27, 23.824], [8.456, 1.526, 19.725], [1.604, 1.313, 21.875], [3.351, 7.858, 20.141], [4.46, 7.644, 17.77], [6.858, 10.405, 22.357], [7.007, 4.193, 18.37], [10.381, 0.752, 20.081], [10.114, 5.704, 16.274], [8.608, 2.567, 23.458], [5.141, 10.323, 18.401], [8.921, 3.192, 18.612], [6.862, 1.273, 23.832], [1.476, 2.918, 18.119], [3.69, 3.97, 15.956], [1.54, 6.867, 19.798], [10.495, 9.699, 18.291], [0.557, 2.862, 15.052], [2.146, 6.271, 15.095], [0.218, 6.15, 14.229], [1.587, 1.599, 16.342], [6.649, 9.8, 14.849], [3.055, 3.117, 13.237], [2.8, 6.92, 16.822], [6.684, 3.646, 16.472], [3.436, 0.794, 15.568], [10.442, 4.473, 17.959], [1.901, 5.496, 18.123], [1.629, 8.125, 18.045], [3.344, 9.318, 18.618], [4.485, 6.352, 13.576], [5.439, 2.426, 13.66], [8.89, 8.201, 18.118], [7.303, 3.732, 12.784], [7.089, 8.395, 16.286]]}, "structure_after_r2SCAN": {"cell_angstrom": [10.5, 10.5, 29.0], "elements": "O O O O O O Si Si O Si Si O Si Si O O O Si O O O O O Si O Si O O O O O O Si O O Si Si Si O Si O O O O Si O O O Si O O Si Si Si O Si O O O Si O Si O O O Si O O O Si O O O Hf O Hf O O Hf O O O O O Hf Hf O O O O O O Hf O Hf O O O O Hf O O O O O O Hf Hf Hf Hf O O Hf O O O Hf Hf O O O Hf O O O Hf Hf Hf O Hf O O O Hf Hf O O Hf O O O O O Hf Ca O O In In In O In O O In O O In O O O Ca O", "tags": "0100101101011100000011111000011001011101100101010000111000100011111111112112211222121222121121121111222111121211222221222121222221211211121121111111111111111111111", "positions_angstrom": [[6.141, 8.973, 7.412], [0.318, 3.124, 12.158], [9.391, 1.949, 9.172], [10.166, 5.298, 6.366], [0.779, 7.804, 10.059], [6.963, 2.756, 8.525], [8.323, 3.209, 9.338], [0.388, 9.99, 14.818], [1.742, 6.793, 5.594], [4.732, 8.526, 10.348], [8.683, 5.002, 6.972], [9.024, 0.472, 11.206], [10.011, 3.276, 13.575], [3.292, 10.408, 14.443], [5.403, 3.307, 6.567], [3.148, 7.397, 7.771], [1.824, 9.548, 8.095], [3.17, 6.574, 6.366], [3.683, 3.306, 8.544], [4.172, 9.455, 9.161], [6.353, 8.596, 10.37], [8.889, 2.066, 13.465], [8.725, 7.582, 11.001], [3.595, 3.358, 10.175], [4.309, 6.974, 10.161], [0.199, 6.823, 6.116], [8.494, 9.266, 6.688], [4.538, 7.1, 5.638], [6.724, 8.22, 5.117], [4.028, 2.003, 10.994], [1.61, 5.263, 12.788], [7.877, 6.436, 6.751], [0.592, 8.653, 8.682], [2.11, 3.917, 10.47], [10.077, 9.801, 9.165], [9.055, 0.434, 9.607], [10.303, 7.119, 11.178], [4.916, 8.075, 13.178], [7.638, 0.006, 8.926], [7.164, 7.548, 11.3], [4.622, 9.35, 14.306], [3.407, 5.007, 6.618], [8.854, 4.558, 8.546], [10.455, 5.504, 10.886], [5.357, 8.448, 6.055], [9.115, 4.638, 13.566], [4.016, 9.436, 6.397], [0.315, 0.708, 15.851], [8.147, 7.855, 5.906], [7.968, 3.675, 6.287], [6.979, 1.038, 6.579], [7.304, 10.127, 7.4], [4.095, 2.002, 12.643], [5.3, 5.711, 10.017], [7.806, 10.219, 13.27], [4.506, 4.257, 7.533], [0.11, 7.644, 7.518], [5.345, 5.358, 8.447], [6.511, 7.797, 12.828], [3.329, 9.028, 7.846], [9.567, 7.525, 5.138], [6.842, 2.643, 6.915], [7.954, 3.412, 10.846], [10.495, 10.479, 13.333], [4.238, 8.793, 11.881], [9.072, 0.548, 12.788], [4.69, 4.427, 10.77], [9.98, 8.755, 15.338], [6.643, 6.043, 10.878], [1.002, 4.438, 11.509], [0.125, 7.528, 12.688], [3.228, 0.682, 13.052], [10.08, 4.552, 23.756], [8.472, 7.888, 16.347], [8.182, 1.072, 18.067], [10.078, 11.242, 22.231], [4.828, 10.124, 21.944], [4.818, 5.843, 18.186], [4.755, 7.5, 19.504], [4.827, 7.402, 21.744], [4.829, 4.872, 21.934], [6.576, 4.553, 23.754], [3.114, 3.517, 20.031], [8.328, 10.127, 21.938], [4.836, 2.093, 19.659], [6.578, 5.991, 22.225], [10.08, 7.358, 23.696], [10.076, 2.109, 23.708], [6.628, 6.249, 20.073], [1.327, 10.122, 21.939], [7.962, 6.572, 17.897], [3.086, 6.147, 20.091], [1.327, 8.65, 23.328], [3.035, 0.976, 20.153], [3.074, 4.826, 18.537], [8.329, 4.877, 21.942], [6.214, 1.153, 16.251], [10.094, 8.796, 19.955], [4.277, 3.045, 17.889], [6.722, 10.245, 17.87], [4.836, 2.151, 21.747], [8.328, 7.405, 21.742], [3.075, 9.798, 23.758], [6.621, 1.005, 20.141], [2.005, 9.447, 14.777], [1.79, 1.202, 17.98], [3.078, 5.119, 14.093], [1.328, 3.403, 23.333], [4.992, 2.741, 16.101], [4.827, 8.651, 23.331], [10.048, 6.246, 19.862], [6.384, 3.449, 19.527], [10.08, 5.989, 22.225], [3.078, 7.356, 23.7], [1.332, 7.399, 21.742], [10.076, 9.8, 23.755], [3.078, 11.236, 22.23], [8.337, 7.708, 19.642], [6.577, 7.359, 23.699], [6.578, 9.8, 23.757], [8.329, 2.157, 21.747], [1.518, 2.291, 19.658], [1.33, 4.87, 21.938], [6.441, 8.722, 19.302], [3.079, 4.55, 23.755], [3.079, 5.988, 22.225], [8.327, 8.655, 23.327], [4.83, 3.405, 23.329], [3.08, 2.108, 23.699], [8.187, 2.299, 19.604], [1.324, 2.15, 21.75], [3.083, 8.652, 19.953], [4.112, 8.36, 17.546], [6.578, 11.242, 22.232], [6.725, 4.961, 18.246], [10.121, 1.526, 19.948], [9.597, 6.166, 16.059], [8.328, 3.404, 23.334], [4.924, 11.014, 18.369], [8.632, 3.973, 18.505], [6.582, 2.11, 23.707], [1.224, 3.701, 18.089], [3.256, 3.876, 15.713], [1.243, 7.702, 19.65], [10.235, 10.506, 18.067], [0.54, 3.401, 14.813], [1.866, 6.327, 15.172], [-0.008, 6.181, 14.183], [1.687, 2.355, 16.179], [6.477, 10.567, 14.594], [3.477, 3.41, 13.104], [2.413, 7.731, 16.538], [6.299, 4.163, 16.392], [3.471, 1.028, 15.608], [10.179, 5.218, 17.88], [1.617, 6.291, 18.009], [1.335, 8.901, 17.872], [3.096, 10.086, 18.39], [4.334, 6.684, 13.731], [5.52, 1.923, 13.523], [8.603, 8.982, 17.934], [7.149, 3.788, 12.67], [6.854, 9.045, 16.061]]}, "run_times": ["melt and quench of 2 cells with the learned potential PET-MAD, 64 runs (163 atoms): 2,152 to 5,158 s each on 4 vCPUs (AMD EPYC, Intel Xeon).", "r²SCAN relaxation, 127 runs (163 atoms): 127 to 1,056 s each on 16 vCPUs (AMD EPYC, Intel Xeon).", "HSE06 single point, 4 runs (163 atoms): 449 to 488 s each on 16 vCPUs (AMD EPYC)."]}